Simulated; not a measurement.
{"material": "amorphous SiO₂/largely crystalline HfO₂ with an oxide layer of 75% Ca and 25% In", "family": "dipole layers between amorphous silica and largely crystalline hafnia", "design": {"dopant": "In", "codopant": "Ca", "share": 75}, "added_cations_1e14_per_cm2": {"Ca": 5.44, "In": 1.81}, "method": "Learned potentials made this structure. NEP89 quenched the two films, and PET-MAD relaxed them, and then, with every mass set to 25 u, melted the middle of the stack at 5000 K, held it at 3200 K for 4.5 ps, cooled it to 1400 K in 9 ps and then to 100 K, and relaxed it. r²SCAN at 500 eV (PAW, Γ point, dipole correction) then relaxed it for up to 12 steps, towards 0.12 eV/Å. Atoms tagged 0 stayed where the potentials put them, and those tagged 2 moved as one body. The undoped stacks' and crystalline oxides' values were calculated beforehand in the DFT code, with the same PAW files. A threshold shift is the vacuum step of a blank, which is the same stack with a layer of HfO₂, less this stack's.", "check_against_measurements": "This method missed its check: for six elements, differences between mean shifts were 0.32 V off, where 0.25 was allowed and predicting no change gives 0.44. That supports a large change's direction, and not its size. The other quantities are unchecked. No measured shift was compared for Ca. No measured shift was compared for In.", "limits": "There is no silicon channel, gate metal or fixed charge, and the layer was put at the interface by hand. The potentials have no explicit long-range electrostatics. PET-MAD's energies favour large dipoles more than r²SCAN's do, so it probably exaggerates differences between layers. The slab's free faces can set its gap. The melt's height is fixed by an assumed volume for each oxide, which the added thickness mostly repeats.", "note": "This is one small glass. Its step scatters from glass to glass by 0.6 to 1.2 V, depending on the layer, so only the mean of many is a prediction. A state's shares are as the DFT code divides it among the atoms, and another division would give other shares.", "zero_of_the_shifts": "The blank only adds HfO₂ to HfO₂, which should shift nothing, yet its vacuum step lies 0.26 ± 0.05 V from that of the stack with no layer, for an unknown cause. So the zero of these shifts is unsure by about that much, and those from the blank were mostly more negative than the measured ones.", "threshold_shift_of_all_cells_V": {"mean": -0.703, "standard_error": 0.071, "cells": 127, "mean_from_the_stack_with_no_layer": -0.442}, "r2SCAN": {"vacuum_step_hafnia_less_silica_eV": -0.8, "slab_gap_eV": 4.259, "highest_filled_state_shares": {"O": 0.96, "Si": 0.0, "Hf": 0.03, "Ca": 0.01, "In": 0.0}, "lowest_empty_state_shares": {"O": 0.59, "Si": 0.02, "Hf": 0.17, "Ca": 0.06, "In": 0.16}, "threshold_shift_V": -0.49, "largest_force_left_eV_per_angstrom": 0.095, "dopants": {"Ca": {"effective_coordination_number": 4.88, "oxygen_bond_angstrom": 2.335, "share_of_its_oxygens_on_Si": 0.48, "share_of_its_oxygens_on_Hf": 0.7}, "In": {"effective_coordination_number": 5.19, "oxygen_bond_angstrom": 2.129, "share_of_its_oxygens_on_Si": 0.18, "share_of_its_oxygens_on_Hf": 0.91}}, "Si_O_Si_bridges": 43, "oxygens_on_one_Si": 10, "O_O_bonds": 0}, "structure_from_the_learned_potentials": {"cell_angstrom": [10.5, 10.5, 29.0], "elements": "O O O Si O Si Si Si Si O O O Si O O Si O O Si O Si O O Si O Si O Si O Si O O O O O Si O O Si O Si O O O O O O Si O O O O O O O Si O Si Si Si Si O Si O O O O O Si O O O O Hf O Hf Hf O O O O O O O O O Hf Hf O O O Hf O Hf O O O O Hf O Hf O O O Hf O Hf Hf O O O O Hf Hf Hf O Hf Hf O Hf O O O Hf Hf Hf O O O Hf O Hf O O O O O O O O Hf O O O Ca Ca Ca O Ca O Ca In O O In Ca O O O O O", "tags": "10100111100101111100001100001000111111010101001000010001111010110101010022122122122221112121112222212211211121221221111211112212122111212111122211111111111111111", "positions_angstrom": [[3.033, 5.2, 10.313], [8.64, 5.703, 7.741], [2.114, 9.721, 9.268], [5.654, 4.928, 6.932], [6.681, 10.021, 9.041], [6.146, 1.029, 9.32], [2.267, 2.579, 14.165], [3.568, 6.344, 11.371], [1.69, 4.838, 9.464], [6.353, 4.644, 8.378], [8.553, 8.902, 7.623], [2.145, 1.799, 12.758], [1.719, 0.686, 8.722], [8.302, 0.331, 12.164], [9.51, 5.095, 12.395], [9.534, 9.857, 11.64], [4.892, 0.93, 10.333], [0.49, 10.443, 11.955], [2.967, 1.622, 6.153], [2.766, 3.223, 5.842], [8.082, 9.222, 9.12], [2.188, 3.916, 8.211], [7.304, 7.942, 9.949], [1.837, 0.758, 11.598], [8.873, 7.211, 5.594], [7.969, 4.474, 8.588], [9.904, 9.843, 5.582], [2.728, 4.519, 6.796], [1.928, 1.728, 15.55], [0.227, 0.651, 6.123], [0.451, 7.987, 6.964], [4.494, 1.259, 5.66], [7.164, 2.743, 12.704], [9.305, 9.743, 10.025], [8.468, 4.533, 10.088], [3.028, 8.428, 9.457], [1.615, 1.481, 10.137], [7.575, 7.551, 14.002], [8.563, 2.838, 6.2], [3.114, 10.24, 11.692], [8.208, 5.837, 6.17], [7.293, 1.817, 10.158], [2.876, 1.287, 7.747], [5.174, 0.837, 13.05], [8.455, 3.114, 7.814], [5.592, 3.574, 6.066], [3.129, 6.068, 12.876], [9.53, 8.482, 6.41], [0.432, 0.506, 7.739], [6.58, 5.996, 6.123], [1.726, 0.815, 5.461], [2.621, 7.621, 10.831], [4.114, 5.325, 7.057], [0.811, 6.047, 8.75], [7.326, 1.817, 5.785], [9.061, 8.134, 13.94], [5.653, 9.231, 11.728], [4.699, 0.094, 11.726], [5.773, 8.091, 10.529], [1.43, 6.865, 7.498], [7.985, 1.888, 11.64], [1.761, 5.754, 6.347], [9.638, 4.128, 11.15], [0.648, 4.264, 10.546], [8.563, 4.352, 5.515], [5.156, 6.691, 11.13], [5.712, 1.647, 7.899], [4.632, 8.593, 9.468], [5.797, 2.002, 6.328], [9.51, 8.387, 12.325], [2.737, 7.598, 8.128], [9.898, 2.016, 5.819], [8.051, 3.179, 21.726], [9.524, 10.178, 23.11], [3.754, 3.182, 14.315], [9.526, 3.178, 23.11], [1.687, 8.428, 22.007], [6.944, 3.403, 17.827], [0.32, 4.926, 23.478], [2.8, 6.678, 21.722], [1.202, 3.236, 17.826], [5.521, 6.68, 21.529], [8.379, 1.43, 23.539], [3.128, 4.928, 23.537], [8.049, 6.681, 21.726], [6.186, 1.407, 19.735], [5.561, 3.324, 19.33], [2.558, 8.752, 18.11], [0.32, 8.429, 23.481], [9.549, 6.952, 17.644], [5.52, 10.178, 21.529], [5.451, 9.999, 19.305], [6.926, 6.695, 17.797], [0.138, 6.711, 19.455], [0.274, 3.178, 21.522], [5.568, 1.428, 23.486], [2.802, 3.178, 21.722], [8.38, 8.43, 23.539], [4.274, 3.177, 23.112], [3.941, 3.074, 18.066], [6.937, 1.43, 22.014], [3.127, 1.429, 23.536], [1.718, 6.744, 18.218], [4.274, 6.047, 17.48], [6.939, 4.929, 22.012], [3.867, 10.446, 18.13], [8.061, 5.043, 17.828], [10.432, 10.289, 19.394], [0.271, 10.177, 21.523], [9.494, 4.835, 19.205], [0.272, 6.679, 21.524], [8.38, 4.931, 23.538], [8.078, 8.407, 18.268], [6.935, 8.43, 22.016], [1.689, 4.927, 22.007], [6.656, 9.793, 17.763], [5.354, 6.561, 19.227], [2.787, 4.887, 18.224], [9.197, 4.719, 16.136], [4.271, 10.178, 23.113], [9.397, 8.401, 19.801], [6.775, 4.985, 19.827], [1.44, 4.892, 19.904], [0.274, 3.454, 15.96], [1.688, 1.429, 22.006], [9.525, 6.679, 23.11], [1.403, 8.587, 19.826], [5.569, 4.928, 23.483], [4.215, 4.945, 19.746], [4.272, 6.677, 23.113], [5.523, 3.178, 21.528], [5.758, 2.596, 14.186], [4.212, 8.24, 19.25], [6.707, 8.358, 19.884], [3.127, 8.428, 23.535], [9.301, 9.889, 17.7], [0.319, 1.429, 23.478], [9.345, 1.548, 19.329], [1.909, 5.084, 16.196], [1.433, 1.488, 19.91], [0.089, 3.065, 19.523], [2.799, 10.179, 21.723], [8.048, 10.179, 21.726], [5.567, 8.428, 23.488], [6.841, 9.97, 14.132], [0.259, 10.414, 15.87], [7.834, 1.288, 17.299], [9.09, 9.559, 14.656], [4.034, 5.404, 15.051], [1.04, 3.649, 14.109], [7.999, 5.301, 14.087], [0.692, 6.794, 16.231], [10.199, 7.045, 14.409], [1.882, 8.481, 16.218], [2.604, 1.549, 17.728], [0.82, 6.352, 12.582], [9.451, 2.542, 11.441], [6.547, 1.331, 15.379], [1.307, 10.408, 17.903], [9.697, 1.89, 16.155], [6.08, 4.459, 14.748]]}, "structure_after_r2SCAN": {"cell_angstrom": [10.5, 10.5, 29.0], "elements": "O O O Si O Si Si Si Si O O O Si O O Si O O Si O Si O O Si O Si O Si O Si O O O O O Si O O Si O Si O O O O O O Si O O O O O O O Si O Si Si Si Si O Si O O O O O Si O O O O Hf O Hf Hf O O O O O O O O O Hf Hf O O O Hf O Hf O O O O Hf O Hf O O O Hf O Hf Hf O O O O Hf Hf Hf O Hf Hf O Hf O O O Hf Hf Hf O O O Hf O Hf O O O O O O O O Hf O O O Ca Ca Ca O Ca O Ca In O O In Ca O O O O O", "tags": "10100111100101111100001100001000111111010101001000010001111010110101010022122122122221112121112222212211211121221221111211112212122111212111122211111111111111111", "positions_angstrom": [[3.022, 5.218, 10.328], [8.64, 5.703, 7.741], [2.166, 9.738, 9.26], [5.654, 4.928, 6.932], [6.681, 10.021, 9.041], [6.116, 1.018, 9.313], [2.198, 2.74, 14.107], [3.613, 6.375, 11.347], [1.69, 4.848, 9.468], [6.353, 4.644, 8.378], [8.553, 8.902, 7.623], [1.993, 1.878, 12.762], [1.719, 0.686, 8.722], [8.222, 0.42, 12.148], [9.472, 5.066, 12.4], [9.448, 9.937, 11.616], [4.832, 0.9, 10.282], [0.417, 10.472, 11.974], [2.967, 1.622, 6.153], [2.766, 3.223, 5.842], [8.082, 9.222, 9.12], [2.188, 3.916, 8.211], [7.329, 7.954, 9.954], [1.759, 0.794, 11.616], [8.873, 7.211, 5.594], [7.969, 4.474, 8.588], [9.904, 9.843, 5.582], [2.728, 4.519, 6.796], [1.788, 2.032, 15.532], [0.227, 0.651, 6.123], [0.451, 7.987, 6.964], [4.494, 1.259, 5.66], [7.128, 2.881, 12.623], [9.278, 9.84, 9.995], [8.462, 4.56, 10.082], [3.074, 8.439, 9.431], [1.565, 1.482, 10.133], [7.498, 7.622, 14.022], [8.563, 2.838, 6.2], [3.053, 10.309, 11.744], [8.208, 5.837, 6.17], [7.224, 1.867, 10.135], [2.876, 1.287, 7.747], [5.161, 0.904, 12.98], [8.455, 3.114, 7.814], [5.592, 3.574, 6.066], [3.256, 6.086, 12.87], [9.53, 8.482, 6.41], [0.432, 0.506, 7.739], [6.58, 5.996, 6.123], [1.726, 0.815, 5.461], [2.719, 7.671, 10.825], [4.114, 5.325, 7.057], [0.811, 6.047, 8.75], [7.326, 1.817, 5.785], [8.984, 8.205, 13.866], [5.586, 9.241, 11.695], [4.648, 0.113, 11.699], [5.785, 8.107, 10.496], [1.43, 6.865, 7.498], [7.934, 1.96, 11.6], [1.761, 5.754, 6.347], [9.624, 4.14, 11.133], [0.651, 4.277, 10.564], [8.563, 4.352, 5.515], [5.204, 6.685, 11.072], [5.712, 1.647, 7.899], [4.68, 8.578, 9.385], [5.797, 2.002, 6.328], [9.282, 8.481, 12.255], [2.737, 7.598, 8.128], [9.898, 2.016, 5.819], [7.861, 3.611, 21.602], [9.335, 10.61, 22.986], [3.698, 3.286, 14.219], [9.336, 3.61, 22.986], [1.497, 8.86, 21.883], [6.783, 3.816, 17.707], [0.13, 5.358, 23.354], [2.61, 7.11, 21.599], [1.002, 3.652, 17.709], [5.331, 7.112, 21.405], [8.189, 1.861, 23.415], [2.938, 5.36, 23.413], [7.859, 7.113, 21.602], [6.01, 1.829, 19.605], [5.395, 3.741, 19.203], [2.395, 9.165, 18.004], [0.13, 8.861, 23.357], [9.404, 7.358, 17.513], [5.33, 10.61, 21.405], [5.287, 10.413, 19.18], [6.768, 7.104, 17.662], [-0.029, 7.129, 19.334], [0.084, 3.609, 21.398], [5.379, 1.86, 23.362], [2.613, 3.61, 21.598], [8.19, 8.862, 23.415], [4.084, 3.609, 22.989], [3.769, 3.481, 17.95], [6.748, 1.862, 21.89], [2.937, 1.861, 23.412], [1.571, 7.144, 18.102], [4.143, 6.408, 17.349], [6.749, 5.361, 21.888], [3.694, 10.866, 18.042], [7.902, 5.452, 17.697], [10.241, 10.7, 19.278], [0.081, 10.609, 21.399], [9.302, 5.264, 19.104], [0.082, 7.111, 21.4], [8.191, 5.363, 23.414], [7.911, 8.812, 18.141], [6.746, 8.862, 21.892], [1.5, 5.359, 21.883], [6.482, 10.189, 17.638], [5.196, 6.973, 19.099], [2.629, 5.291, 18.121], [9.074, 5.026, 16.061], [4.081, 10.61, 22.989], [9.218, 8.814, 19.679], [6.596, 5.409, 19.696], [1.257, 5.309, 19.777], [0.15, 3.774, 15.835], [1.498, 1.861, 21.882], [9.335, 7.111, 22.986], [1.225, 8.99, 19.702], [5.379, 5.36, 23.359], [4.03, 5.374, 19.634], [4.082, 7.109, 22.989], [5.334, 3.61, 21.404], [5.693, 2.711, 14.064], [4.052, 8.645, 19.105], [6.536, 8.772, 19.756], [2.937, 8.86, 23.411], [9.122, 10.311, 17.586], [0.13, 1.861, 23.354], [9.177, 1.975, 19.207], [1.79, 5.445, 16.04], [1.273, 1.936, 19.772], [-0.112, 3.507, 19.415], [2.609, 10.611, 21.599], [7.858, 10.611, 21.602], [5.378, 8.86, 23.364], [6.783, 10.067, 14.149], [0.103, 10.727, 15.758], [7.688, 1.688, 17.199], [9.036, 9.612, 14.631], [4.042, 5.542, 15.04], [1.041, 3.893, 13.983], [7.872, 5.396, 13.945], [0.586, 7.175, 16.123], [10.164, 7.14, 14.275], [1.73, 8.89, 16.114], [2.408, 1.952, 17.711], [0.967, 5.892, 12.884], [9.426, 2.551, 11.387], [6.491, 1.493, 15.28], [1.125, 10.795, 17.808], [9.553, 2.233, 15.963], [6.012, 4.552, 14.682]]}, "run_times": ["melt and quench of 2 cells with the learned potential PET-MAD, 64 runs (161 atoms): 2,178 to 7,550 s each on 4 vCPUs (AMD EPYC, Intel Xeon).", "r²SCAN relaxation, 127 runs (161 atoms): 115 to 838 s each on 16 vCPUs (AMD EPYC, Intel Xeon).", "HSE06 single point, 4 runs (161 atoms): 594 to 730 s each on 16 vCPUs (AMD EPYC)."]}